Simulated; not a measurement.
{"material": "amorphous SiO₂/largely crystalline HfO₂ with an oxide layer of 75% Nb and 25% Mg", "family": "dipole layers between amorphous silica and largely crystalline hafnia", "design": {"dopant": "Mg", "codopant": "Nb", "share": 75}, "added_cations_1e14_per_cm2": {"Mg": 1.81, "Nb": 5.44}, "method": "Learned potentials made this structure. NEP89 quenched the two films, and PET-MAD relaxed them, and then, with every mass set to 25 u, melted the middle of the stack at 5000 K, held it at 3200 K for 4.5 ps, cooled it to 1400 K in 9 ps and then to 100 K, and relaxed it. r²SCAN at 500 eV (PAW, Γ point, dipole correction) then relaxed it for up to 12 steps, towards 0.12 eV/Å. Atoms tagged 0 stayed where the potentials put them, and those tagged 2 moved as one body. The undoped stacks' and crystalline oxides' values were calculated beforehand in the DFT code, with the same PAW files. A threshold shift is the vacuum step of a blank, which is the same stack with a layer of HfO₂, less this stack's.", "check_against_measurements": "This method missed its check: for six elements, differences between mean shifts were 0.32 V off, where 0.25 was allowed and predicting no change gives 0.44. That supports a large change's direction, and not its size. The other quantities are unchecked. No measured shift was compared for Nb.", "limits": "There is no silicon channel, gate metal or fixed charge, and the layer was put at the interface by hand. The potentials have no explicit long-range electrostatics. PET-MAD's energies favour large dipoles more than r²SCAN's do, so it probably exaggerates differences between layers. The slab's free faces can set its gap. The melt's height is fixed by an assumed volume for each oxide, which the added thickness mostly repeats.", "note": "This is one small glass. Its step scatters from glass to glass by 0.6 to 1.2 V, depending on the layer, so only the mean of many is a prediction. A state's shares are as the DFT code divides it among the atoms, and another division would give other shares.", "zero_of_the_shifts": "The blank only adds HfO₂ to HfO₂, which should shift nothing, yet its vacuum step lies 0.26 ± 0.05 V from that of the stack with no layer, for an unknown cause. So the zero of these shifts is unsure by about that much, and those from the blank were mostly more negative than the measured ones. This layer's mean shift is negative from the blank and positive from the stack with no layer, so the calculation doesn't show which way it moves a threshold.", "threshold_shift_of_all_cells_V": {"mean": -0.23, "standard_error": 0.07, "cells": 128, "mean_from_the_stack_with_no_layer": 0.035}, "r2SCAN": {"vacuum_step_hafnia_less_silica_eV": -1.636, "slab_gap_eV": 3.549, "highest_filled_state_shares": {"O": 0.94, "Si": 0.05, "Hf": 0.0, "Nb": 0.0, "Mg": 0.01}, "lowest_empty_state_shares": {"O": 0.32, "Si": 0.01, "Hf": 0.04, "Nb": 0.63, "Mg": 0.0}, "threshold_shift_V": -0.155, "largest_force_left_eV_per_angstrom": 0.132, "dopants": {"Mg": {"effective_coordination_number": 4.39, "oxygen_bond_angstrom": 2.062, "share_of_its_oxygens_on_Si": 0.2, "share_of_its_oxygens_on_Hf": 0.6}, "Nb": {"effective_coordination_number": 4.31, "oxygen_bond_angstrom": 1.9, "share_of_its_oxygens_on_Si": 0.12, "share_of_its_oxygens_on_Hf": 0.62}}, "Si_O_Si_bridges": 45, "oxygens_on_one_Si": 6, "O_O_bonds": 0}, "structure_from_the_learned_potentials": {"cell_angstrom": [10.5, 10.5, 29.0], "elements": "O O Si O Si O Si O O O O Si O Si O O Si O O O O O O Si O O O O Si O O O Si Si Si O O Si O O Si O Si O O Si Si O O Si O Si Si O Si Si O O O O O O O O O O O Si O O Si Si Hf O O Hf O Hf Hf O O O O O O Hf O Hf O O O O O Hf Hf O Hf Hf O O Hf Hf O O Hf Hf Hf O O Hf O Hf O O O O O O Hf Hf O O O Hf O Hf O O O O O O O O O O O O Hf O O O Hf Hf O O Nb O O O O O Mg O O O Nb Mg O O Nb O O Nb Nb O O Nb O", "tags": "1110001100010010101011111100111101111010010011000101000010111001101101012222221122122222112122221221112112112121112222121212112111211111211211211111111111111111111111111", "positions_angstrom": [[7.295, 2.9, 10.231], [3.396, 5.556, 9.724], [0.494, 6.232, 10.648], [10.055, 2.446, 8.811], [4.059, 4.326, 5.861], [10.076, 6.903, 7.652], [3.263, 6.238, 11.186], [6.902, 8.769, 14.613], [9.13, 8.247, 5.774], [6.52, 6.773, 7.616], [8.006, 0.011, 5.706], [4.371, 8.799, 10.299], [5.602, 4.932, 5.795], [1.937, 6.441, 5.553], [1.082, 7.362, 9.617], [5.473, 0.71, 6.443], [6.072, 5.466, 11.712], [7.048, 4.171, 7.848], [7.031, 6.718, 12.049], [9.766, 10.467, 7.559], [9.418, 0.502, 10.133], [5.448, 7.903, 9.552], [3.549, 9.615, 9.171], [3.001, 0.641, 9.233], [4.859, 3.402, 9.187], [9.664, 6.716, 11.392], [3.003, 5.303, 5.015], [2.064, 6.485, 7.178], [8.404, 8.566, 14.013], [2.345, 3.012, 14.327], [2.104, 3.343, 9.219], [4.501, 5.701, 12.085], [3.913, 1.186, 6.287], [8.255, 7.523, 11.343], [6.406, 3.888, 9.31], [5.13, 9.783, 11.324], [1.734, 5.917, 11.674], [9.46, 9.825, 6.069], [6.314, 5.296, 10.112], [7.665, 1.368, 7.9], [1.809, 9.397, 5.81], [7.995, 7.9, 9.772], [6.841, 5.403, 6.792], [6.835, 9.361, 7.819], [8.443, 8.736, 12.396], [0.551, 3.355, 9.697], [6.793, 7.977, 8.674], [0.389, 10.054, 5.285], [3.007, 0.001, 5.578], [4.725, 0.814, 11.674], [3.948, 2.685, 5.569], [3.467, 4.18, 8.892], [1.074, 7.456, 8.013], [0.328, 6.162, 5.248], [9.141, 1.09, 8.575], [9.542, 6.713, 6.126], [3.716, 0.877, 12.912], [3.537, 4.511, 7.341], [3.91, 1.364, 10.37], [6.055, 1.582, 12.08], [0.078, 4.88, 9.845], [3.166, 1.264, 7.733], [1.465, 8.93, 7.373], [0.439, 2.594, 11.162], [3.384, 7.841, 11.127], [2.218, 7.992, 5.048], [0.76, 0.442, 12.369], [7.185, 2.722, 11.888], [8.254, 5.712, 6.012], [1.473, 0.596, 9.771], [6.946, 0.243, 6.949], [0.329, 0.917, 10.894], [9.762, 8.801, 23.548], [2.758, 2.304, 21.979], [8.007, 4.708, 23.975], [8.011, 0.894, 22.459], [9.757, 2.306, 21.976], [4.509, 0.894, 22.463], [7.903, 10.49, 18.409], [9.816, 1.297, 18.202], [2.759, 7.552, 21.963], [1.01, 9.946, 23.98], [8.725, 4.847, 16.232], [8.013, 9.95, 23.98], [9.761, 5.024, 22.16], [6.261, 8.803, 23.552], [6.259, 10.278, 22.17], [1.012, 6.139, 22.443], [5.578, 6.962, 18.025], [0.85, 3.61, 19.679], [4.507, 9.949, 23.985], [0.436, 9.964, 16.758], [9.765, 7.552, 21.96], [2.761, 3.557, 23.561], [6.26, 3.56, 23.556], [8.008, 2.264, 23.932], [2.787, 2.47, 19.84], [9.759, 3.558, 23.558], [9.762, 10.278, 22.164], [4.544, 3.708, 19.942], [4.537, 10.41, 18.701], [0.902, 10.334, 18.746], [4.512, 2.262, 23.936], [2.741, 6.341, 18.296], [6.135, 7.676, 19.839], [1.01, 0.893, 22.458], [9.669, 2.462, 19.898], [6.522, 3.103, 15.424], [1.01, 7.503, 23.918], [6.362, 2.721, 19.829], [1.011, 4.702, 23.976], [4.467, 5.168, 18.464], [2.708, 0.961, 18.52], [6.151, 1.416, 18.296], [6.26, 5.025, 22.155], [8.013, 7.51, 23.914], [6.256, 2.305, 21.976], [2.762, 5.022, 22.162], [2.715, 7.686, 19.834], [8.011, 6.143, 22.441], [7.939, 0.754, 16.432], [4.512, 4.706, 23.976], [8.004, 1.118, 20.261], [2.76, 8.8, 23.55], [2.596, 9.008, 17.993], [9.828, 7.521, 19.769], [1.006, 2.259, 23.933], [4.274, 8.893, 19.997], [2.841, 3.742, 18.132], [6.459, 9.572, 19.415], [6.262, 7.555, 21.962], [6.284, 4.238, 18.092], [8.134, 3.659, 19.842], [10.165, 6.478, 18.078], [7.967, 6.821, 20.221], [1.026, 6.292, 20.308], [4.514, 7.509, 23.914], [1.086, 8.822, 20.062], [2.035, 1.048, 13.815], [2.76, 10.277, 22.167], [4.05, 7.832, 15.779], [4.5, 1.209, 20.339], [4.511, 6.141, 22.441], [1.114, 5.154, 18.408], [4.51, 6.341, 20.29], [8.524, 2.383, 12.618], [3.007, 3.534, 16.039], [6.552, 4.131, 12.457], [2.33, 9.984, 14.959], [10.408, 4.866, 13.939], [0.104, 1.788, 14.803], [1.092, 4.608, 16.432], [5.903, 1.378, 16.245], [1.174, 7.216, 15.621], [9.331, 9.817, 14.51], [5.253, 9.916, 16.839], [6.116, 8.149, 16.258], [10.133, 3.072, 13.228], [9.441, 9.357, 19.066], [4.344, 4.799, 16.294], [2.412, 8.514, 16.104], [7.565, 8.653, 17.261], [3.952, 2.017, 16.233], [9.71, 0.535, 15.829], [6.833, 4.636, 16.285], [9.106, 7.226, 14.619], [6.435, 6.317, 15.555], [10.206, 5.818, 15.407], [0.964, 1.151, 20.356]]}, "structure_after_r2SCAN": {"cell_angstrom": [10.5, 10.5, 29.0], "elements": "O O Si O Si O Si O O O O Si O Si O O Si O O O O O O Si O O O O Si O O O Si Si Si O O Si O O Si O Si O O Si Si O O Si O Si Si O Si Si O O O O O O O O O O O Si O O Si Si Hf O O Hf O Hf Hf O O O O O O Hf O Hf O O O O O Hf Hf O Hf Hf O O Hf Hf O O Hf Hf Hf O O Hf O Hf O O O O O O Hf Hf O O O Hf O Hf O O O O O O O O O O O O Hf O O O Hf Hf O O Nb O O O O O Mg O O O Nb Mg O O Nb O O Nb Nb O O Nb O", "tags": "1110001100010010101011111100111101111010010011000101000010111001101101012222221122122222112122221221112112112121112222121212112111211111211211211111111111111111111111111", "positions_angstrom": [[7.264, 2.85, 10.226], [3.417, 5.493, 9.746], [0.518, 6.247, 10.67], [10.055, 2.446, 8.811], [4.059, 4.326, 5.861], [10.076, 6.903, 7.652], [3.279, 6.198, 11.195], [6.255, 8.663, 14.239], [9.13, 8.247, 5.774], [6.52, 6.773, 7.616], [8.006, 0.011, 5.706], [4.362, 8.802, 10.331], [5.602, 4.932, 5.795], [1.937, 6.441, 5.553], [1.118, 7.34, 9.611], [5.473, 0.71, 6.443], [6.068, 5.392, 11.694], [7.048, 4.171, 7.848], [7.098, 6.59, 11.977], [9.766, 10.467, 7.559], [9.376, 0.483, 10.109], [5.504, 7.948, 9.628], [3.572, 9.62, 9.181], [2.971, 0.628, 9.233], [4.842, 3.307, 9.136], [9.728, 6.839, 11.412], [3.003, 5.303, 5.015], [2.064, 6.485, 7.178], [7.823, 8.58, 13.789], [1.653, 3.123, 13.817], [2.079, 3.338, 9.192], [4.514, 5.672, 12.106], [3.913, 1.186, 6.287], [8.248, 7.48, 11.255], [6.381, 3.826, 9.286], [5.012, 9.791, 11.414], [1.748, 5.9, 11.695], [9.46, 9.825, 6.069], [6.234, 5.221, 10.091], [7.665, 1.368, 7.9], [1.809, 9.397, 5.81], [8.05, 7.789, 9.673], [6.841, 5.403, 6.792], [6.835, 9.361, 7.819], [8.136, 8.772, 12.208], [0.539, 3.361, 9.699], [6.793, 7.977, 8.674], [0.389, 10.054, 5.285], [3.007, 0.001, 5.578], [4.606, 0.82, 11.749], [3.948, 2.685, 5.569], [3.465, 4.137, 8.884], [1.074, 7.456, 8.013], [0.328, 6.162, 5.248], [9.141, 1.09, 8.575], [9.542, 6.713, 6.126], [3.64, 0.876, 13.038], [3.537, 4.511, 7.341], [3.78, 1.362, 10.447], [5.953, 1.588, 12.091], [0.061, 4.884, 9.901], [3.166, 1.264, 7.733], [1.465, 8.93, 7.373], [0.422, 2.556, 11.126], [3.386, 7.797, 11.11], [2.218, 7.992, 5.048], [0.695, 0.385, 12.308], [7.151, 2.653, 11.882], [8.254, 5.712, 6.012], [1.425, 0.554, 9.706], [6.946, 0.243, 6.949], [0.297, 0.886, 10.844], [8.99, 8.568, 23.154], [1.987, 2.071, 21.586], [7.236, 4.475, 23.581], [7.239, 0.66, 22.066], [8.985, 2.073, 21.583], [3.738, 0.66, 22.069], [7.145, 10.24, 17.986], [9.179, 1.079, 17.787], [1.987, 7.318, 21.569], [0.238, 9.712, 23.586], [7.979, 4.606, 15.848], [7.242, 9.717, 23.587], [8.989, 4.791, 21.766], [5.489, 8.569, 23.158], [5.487, 10.045, 21.777], [0.24, 5.906, 22.049], [4.847, 6.73, 17.649], [0.097, 3.365, 19.299], [3.735, 9.716, 23.592], [-0.176, 9.714, 16.422], [8.994, 7.319, 21.566], [1.989, 3.324, 23.167], [5.488, 3.327, 23.162], [7.236, 2.031, 23.538], [2.047, 2.25, 19.445], [8.987, 3.325, 23.165], [8.99, 10.045, 21.771], [3.808, 3.476, 19.557], [3.791, 10.154, 18.325], [0.208, 10.085, 18.393], [3.74, 2.029, 23.542], [2.003, 6.128, 17.901], [5.381, 7.459, 19.448], [0.239, 0.66, 22.065], [8.919, 2.218, 19.516], [5.707, 2.864, 15.062], [0.238, 7.27, 23.525], [5.605, 2.472, 19.422], [0.239, 4.469, 23.583], [3.742, 4.942, 18.082], [1.969, 0.756, 18.136], [5.327, 1.198, 17.879], [5.488, 4.792, 21.761], [7.241, 7.276, 23.52], [5.484, 2.071, 21.582], [1.99, 4.789, 21.769], [1.996, 7.454, 19.459], [7.239, 5.909, 22.047], [7.275, 0.64, 16.14], [3.74, 4.473, 23.583], [7.251, 0.88, 19.834], [1.988, 8.567, 23.157], [1.962, 8.79, 17.687], [9.066, 7.296, 19.357], [0.234, 2.026, 23.539], [3.545, 8.664, 19.688], [2.107, 3.541, 17.758], [5.688, 9.351, 19.0], [5.49, 7.322, 21.568], [5.557, 4.015, 17.694], [7.389, 3.411, 19.451], [9.421, 6.238, 17.663], [7.214, 6.605, 19.826], [0.264, 6.05, 19.908], [3.742, 7.276, 23.52], [0.336, 8.559, 19.679], [1.876, 0.956, 13.844], [1.988, 10.044, 21.773], [3.414, 7.507, 15.43], [3.742, 0.975, 19.953], [3.739, 5.908, 22.048], [0.388, 4.93, 18.067], [3.754, 6.106, 19.899], [8.494, 2.28, 12.584], [2.154, 3.482, 15.607], [6.553, 4.076, 12.464], [1.815, 9.648, 14.635], [9.768, 4.889, 13.649], [-0.152, 1.645, 14.805], [0.369, 4.392, 16.081], [5.172, 1.103, 15.808], [0.519, 6.99, 15.356], [8.681, 9.843, 14.333], [4.5, 9.697, 16.428], [5.414, 7.916, 15.816], [10.147, 3.02, 13.123], [8.701, 9.14, 18.675], [3.607, 4.577, 15.915], [1.8, 8.241, 15.799], [6.818, 8.413, 16.896], [2.859, 1.752, 15.656], [9.178, 0.502, 15.664], [6.102, 4.394, 15.882], [8.444, 7.226, 14.469], [5.764, 6.114, 15.156], [9.448, 5.747, 15.141], [0.206, 0.91, 19.981]]}, "run_times": ["melt and quench of 2 cells with the learned potential PET-MAD, 64 runs (169 atoms): 3,470 to 7,090 s each on 4 vCPUs (AMD EPYC, Intel Xeon).", "r²SCAN relaxation, 128 runs (169 atoms): 114 to 1,054 s each on 16 vCPUs (AMD EPYC, Intel Xeon).", "HSE06 single point, 4 runs (169 atoms): 475 to 845 s each on 16 vCPUs (AMD EPYC, Intel Xeon)."]}